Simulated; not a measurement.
{"formula": "Na2MgPaSe4", "space_group": "P2/m", "property": "orbital make-up of the electronic states", "method": {"name": "r²SCAN+rVV10, with Löwdin's projections of the states", "program": "our DFT code", "known_error": "In our tests on 61 crystals, our DFT code and VASP agreed within 0.05 eV on a centre and 1 point on a share nine times in ten, but another choice of orbitals often changes a share by 10 to 60% of itself, and typically moves a centre by 0.1 eV, or by 0.3 for an early metal's d and 0.7 for a metal's p."}, "notes": ["Our DFT code projects the states on free atoms' orbitals, made orthogonal by Löwdin's method, and our own script averages over energy, so counts and shares are approximate.", "A shell's centre is the mean energy of the middle 80% of its filled states, over all its element's atoms, and its marks are the means around their 10% and 90% points. Its count includes its share of the bonds, so a formally empty shell has one too.", "Energies are from the valence-band top, and states are counted down to −12 eV, or −17 for Pa 6d and Se 4p. A shell may have gaps between its marks, so its centre is a mean and needn't be a level. Weight in a distant band can pull a mark far out, and the centre too.", "In reality the 5f states of Pa are much changed by spin–orbit coupling and by correlation, which are left out, so their figures are only a rough guide.", "The shares of the highest filled and the lowest empty state are means over any states that are degenerate with them. Those within 0.3 eV can differ, since a flatter band nearby can outweigh that state.", "The rest of the states lies in shells that aren't named, such as most elements' outer s, or in no orbital, as between the atoms. Most metals' empty p shells aren't projected on, so their neighbours' counts and shares take in part of that weight.", "The d shell of Pa is wide enough to take in part of the neighbours' states, so its weight in the filled states can be too high.", "These states are calculated without spin–orbit coupling, which would split Se 4p.", "The remaining notes are on the crystal's structure and ground state.", "A partly filled 5f shell has several states in r²SCAN, and a calculation can end in one that is up to 0.1 eV per atom above the lowest, with another gap and another ranking of the magnetic orders.", "r²SCAN puts the filled 5f levels of protactinium too high and the empty ones too low, so the real gap may be much wider than r²SCAN's.", "r²SCAN+rVV10 can choose the wrong magnetic order, or give one to a crystal that really has none."], "caution": "The crystal's structure or ground state is in some doubt; see the notes after the results.", "structure": {"cell": {"a": 6.959, "b": 4.122, "c": 7.263, "beta": 108.94}, "sites": [["Na", "1a", 0, 0, 0], ["Na", "1e", 0.5, 0.5, 0], ["Mg", "1f", 0, 0.5, 0.5], ["Pa", "1g", 0.5, 0, 0.5], ["Se", "2m", 0.2347, 0, 0.7234], ["Se", "2n", 0.2502, 0.5, 0.2644]], "relaxed_in": "r²SCAN+rVV10", "starting_structure": "a calculated one from the Alexandria database"}, "values": {"filled_shells": {"Pa 6d": {"electrons_per_atom": 2.4, "centre_eV": null, "lower_mark_eV": null, "upper_mark_eV": -2.6}, "Pa 5f": {"electrons_per_atom": 1.8, "centre_eV": -1.05, "lower_mark_eV": -3.2, "upper_mark_eV": 0.0}, "Se 4p": {"electrons_per_atom": 4.9, "centre_eV": -3.07, "lower_mark_eV": -4.5, "upper_mark_eV": -1.9}}, "shares_within_0.3_eV_of_the_valence_band_top_percent": {"Pa 5f": 99, "Se 4p": 1}, "shares_within_0.3_eV_of_the_conduction_band_bottom_percent": {"Pa 5f": 65, "Pa 6d": 25, "Se 4p": 5, "the rest": 5}, "shares_of_the_highest_filled_state_percent": {"Pa 5f": 98, "Se 4p": 1}, "shares_of_the_lowest_empty_state_percent": {"Pa 5f": 73, "Pa 6d": 20, "Se 4p": 3, "the rest": 4}}, "ground_state": {"method": "r²SCAN+rVV10", "program": "our DFT code", "energy_above_hull_meV_per_atom": null, "magnetic_order": "antiferromagnetic"}, "notes_on_the_results": {"notes": ["Part of Pa 6d lies far down, among the s bands, which pull its lower mark down to −13.3 eV, and can pull its centre too, which comes out at −5.06 eV, so neither is given as a value.", "The remaining notes are on the crystal's structure and ground state.", "The ground state's moments on protactinium are the spins alone, without the orbital moments that spin–orbit coupling brings. The real moments on protactinium, and their order, may be quite different, or they may vanish.", "The f electrons can settle in several states here, and a plain start needn't reach the lowest. So after a first relaxation and search of the magnetic orders, our DFT code searched for it, on coarse settings and with no symmetry imposed. The r²SCAN+rVV10 structure and order were then found again, starting from that search's orbitals. A lower state may still exist, as in a larger cell. The crystal isn't compared with competing phases, since their orbitals weren't searched in that way. The ground state wasn't run with spin–orbit coupling, since such a run can't be started from chosen orbitals here."]}, "run_times": {"this_property": ["Our DFT code, r²SCAN+rVV10 single point with density of states (16 atoms, 100 k-points, 504-point k-mesh for the density of states, spin-polarised): 18 min on 16 vCPUs (Intel Xeon)."]}}